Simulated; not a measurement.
{"formula": "OsO2", "space_group": "P4_2/mnm", "property": "electric field gradients and quadrupole couplings", "method": {"name": "r²SCAN", "program": "dft", "known_error": "These runs use's own PAW data, which differ from the ground state's."}, "notes": ["The gradients are for atoms at rest. Vzz is the tensor's principal value of largest size. A coupling is the size of eQVzz/h, for the isotope's tabulated quadrupole moment Q (Stone, IAEA, INDC(NDS)-0833, 2021).", "Spin–orbit coupling is left out, which can move the gradients at and beside Os. In our tests it moved some heavy elements' by next to nothing, and Bi's in Bi₂Se₃ by over half.", "We haven't compared a gradient at Os with measurement, so the known error doesn't cover it."], "caution": "Some of these results are doubtful; see the notes after them.", "structure": {"cell": {"a": 4.466, "c": 3.193}, "sites": [["Os", "2a", 0, 0, 0], ["O", "4f", 0.3081, 0.3081, 0]], "relaxed_in": "r²SCAN", "starting_structure": "a measured one from the Crystallography Open Database"}, "values": {"sites": {"Os": {"Vzz_1e21_V_per_m2": -26.1, "asymmetry": 0.14, "Vzz_axis": "along c", "isotope": "189Os", "quadrupole_coupling_size_MHz": 543, "highest_NQR_line_MHz": 272}, "O": {"Vzz_1e21_V_per_m2": -2.21, "asymmetry": 0.4, "isotope": "17O", "quadrupole_coupling_size_MHz": 1.37, "highest_NQR_line_MHz": 0.399}}}, "ground_state": {"method": "r²SCAN", "program": "dft", "energy_above_hull_meV_per_atom": 0, "magnetic_order": "none"}, "notes_on_the_results": {"notes": ["By Löwdin's projections in the DFT code, Os's d orbitals hold 6.12 electrons, and dxy + dx²−y² − (dxz + dyz)/2 − dz² is −0.18, with z along the axis of Vzz. These counts move charge from anions to cations, so they compare only between sites with like neighbours, and to about 0.03 electron. A positive imbalance makes Vzz more positive, but uneven p orbitals, which aren't counted, often outweigh it.", "At O, a coarser mesh of k-points may change the gradient by up to a quarter, or by 0.04 × 10²¹ V/m² where it is small."]}, "run_times": {"this_property": ["r²SCAN single point with electric field gradients (6 atoms, 5,832 k-points): 36 s on 4 vCPUs (Intel Xeon).", "r²SCAN single point with electric field gradients on a coarser k-mesh as a check (6 atoms, 2,744 k-points): 31 s on 4 vCPUs (Intel Xeon).", "r²SCAN single point (6 atoms, 1,408 k-points): 7 s on 4 vCPUs (AMD EPYC).", "Together these used 4.9 vCPU-minutes."]}}